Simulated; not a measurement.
{"formula": "FeSe3O9", "space_group": "Cc", "property": "refractive index and optical absorption", "method": {"name": "r²SCAN+U by independent particles, moved to HSE06's gap, without excitons, local fields, phonons or spin–orbit coupling", "program": "dft", "known_error": "We have no test on magnets, and in our tests on 54 other crystals with direct gaps over 1.2 eV, it missed the refractive index measured below the gap by 3% on average."}, "notes": ["In a magnet one shift for all transitions is crude, and those within an ion's own shell, which colour many such crystals, are missing.", "The onsets share the error of HSE06's gap. In our tests on 44 magnetic insulators of 3d metals, HSE06 missed the measured gap, mostly an edge of absorption, by 0.7 eV on average, and was usually too wide.", "The remaining notes are on the crystal's structure and ground state.", "In our tests on oxides, the gap in r²SCAN with a U missed measured ones by 0.5 eV on average, and was about as often too wide as too narrow.", "r²SCAN+U can choose the wrong magnetic order, or give one to a crystal that really has none."], "caution": "The crystal's structure or ground state is in some doubt; see the notes after the results.", "structure": {"cell": {"a": 14.088, "b": 6.277, "c": 10.263, "beta": 120.01}, "sites": [["Fe", "4a", 0, 0.2399, 0], ["Se", "4a", 0.107, 0.1056, 0.773], ["Se", "4a", 0.2435, 0.4863, 0.739], ["Se", "4a", 0.3907, 0.0489, 0.711], ["O", "4a", 0.0058, 0.1509, 0.8046], ["O", "4a", 0.0612, 0.0545, 0.5959], ["O", "4a", 0.1545, 0.3798, 0.7957], ["O", "4a", 0.1712, 0.3387, 0.1114], ["O", "4a", 0.2086, 0.0331, 0.3912], ["O", "4a", 0.273, 0.287, 0.6586], ["O", "4a", 0.3431, 0.4205, 0.3931], ["O", "4a", 0.4446, 0.0298, 0.8948], ["O", "4a", 0.4781, 0.1855, 0.684]], "relaxed_in": "r²SCAN+U (U = 2.5 eV on Fe)", "starting_structure": "a calculated one from the Alexandria database"}, "values": {"refractive_index_at_long_wavelengths": 1.9, "electronic_permittivity": 3.59, "refractive_index_at_589_nm": 2.12, "refractive_index_at_589_nm_by_polarisation": {"along b": 2.0, "at 59° from c": 2.04, "at 29° from a": 2.32}, "birefringence_at_long_wavelengths": 0.071, "birefringence_at_589_nm": 0.315, "abbe_number": null, "onset_of_direct_absorption_at_1_per_μm_eV": 2.14, "onset_above_band_gap_eV": 0.03, "onset_of_direct_absorption_at_10_per_μm_eV": 3.76, "direct_absorption_at_589_nm_per_μm": 0, "efficiency_of_an_ideal_solar_cell_0.5_μm_thick_by_direct_absorption_percent": 12.4}, "ground_state": {"method": "r²SCAN+U", "program": "dft", "energy_above_hull_meV_per_atom": 125, "magnetic_order": "antiferromagnetic"}, "notes_on_the_results": {"notes": ["Every transition is moved up by 0.57 eV, which makes the least direct gap 2.11 eV, as in HSE06. That is also its band gap.", "The transition across r²SCAN+U's least direct gap, at Γ, is forbidden or nearly so: its Kane energy 2|p|²/m is under 0.01 eV. The first transition at that point whose mean Kane energy is 1 eV or more lies 2.95 eV higher.", "The polarisations' onsets lie close together: their spread, from where one reaches 1 per μm to where all do, is 0.03 eV.", "Up to 9 eV, the mean ε₂, smoothed by 0.1 eV, has 5 peaks, of which the lowest in energy and the most prominent are 1.0 at 2.3 eV, 1.8 at 4.4 eV, 2.5 at 5.4 eV and 2.9 at 8.3 eV.", "The mean index doesn't rise from 656 nm to 486, where it is 2.00 and 1.87, so it has no Abbe number.", "Sunlight (AM1.5G) offers 12.3 mA/cm² above the band gap of 2.11 eV, of which a film 500 nm thick on a mirror, with no reflection at its front, absorbs 7.5. With only the radiative loss of a perfect absorber with that gap, a film's efficiency would be 12.4%.", "The remaining notes are on the crystal's structure and ground state.", "Another structure of this formula, one from the Materials Project in space group P2_1/c, lies 69 meV per atom below the crystal."]}, "run_times": {"this_property": ["HSE06 single point with band energies (26 atoms, 24 k-points, bands at 3 k-points, spin-polarised): 2.8 min on 16 vCPUs (AMD EPYC).", "r²SCAN+U single point with independent-particle optics (26 atoms, 100 k-points, 210 bands, k·p interpolation between the k-points, spin-polarised): 2.7 min on 16 vCPUs (AMD EPYC).", "r²SCAN+U single point with independent-particle optics (26 atoms, 100 k-points, 1 k-point for the optics, 48 empty bands, spin-polarised): 5.6 min on 16 vCPUs (AMD EPYC).", "Together these used 3.0 vCPU-hours."]}}